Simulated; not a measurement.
{"formula": "Ba4NpN5", "space_group": "I4", "property": "refractive index and optical absorption", "method": {"name": "r²SCAN by independent particles, moved to HSE06's gap, without excitons, local fields, phonons or spin–orbit coupling", "program": "dft", "known_error": "In our tests on 54 crystals with direct gaps over 1.2 eV, it missed the refractive index measured below the gap by 3% on average, while Abbe numbers were about a quarter too high, and absorption near the edge was often only half the measured."}, "notes": ["The onsets share the error of HSE06's gap. In our three tests on gaps that end in an empty f level, HSE06 without spin–orbit coupling lay 0 to 1.1 eV above the measured optical gap.", "Coordinates of k are in the reciprocal axes of the conventional cell.", "The remaining notes are on the crystal's structure and ground state.", "With spin–orbit coupling a gap in r²SCAN is usually too narrow, so it needn't be nearer the real one than the gap without."], "caution": "Some of these results are doubtful; see the notes after them.", "structure": {"cell": {"a": 8.55, "c": 5.59}, "sites": [["Ba", "8c", 0.1035, 0.2949, 0], ["Np", "2a", 0, 0, 0.4851], ["N", "2a", 0, 0, 0.0971], ["N", "8c", 0.079, 0.2277, 0.5024]], "relaxed_in": "r²SCAN", "starting_structure": "a calculated one from the Alexandria database"}, "values": {"refractive_index_at_long_wavelengths": 2.55, "electronic_permittivity": 6.5, "refractive_index_at_589_nm": 2.82, "refractive_index_at_589_nm_by_polarisation": {"across c": 2.91, "along c": 2.64}, "birefringence_at_long_wavelengths": 0.215, "birefringence_at_589_nm": 0.271, "abbe_number": null, "onset_of_direct_absorption_at_1_per_μm_eV": 2.29, "onset_above_band_gap_eV": 0.71, "onset_of_direct_absorption_at_10_per_μm_eV": 2.78, "direct_absorption_at_589_nm_per_μm": 0.66, "efficiency_of_an_ideal_solar_cell_0.5_μm_thick_by_direct_absorption_percent": 12.9}, "ground_state": {"method": "r²SCAN", "program": "dft", "energy_above_hull_meV_per_atom": 0, "magnetic_order": "none"}, "notes_on_the_results": {"notes": ["Every transition is moved up by 1.26 eV, which makes the least direct gap 1.95 eV, as in HSE06. The band gap in HSE06 is 1.58 eV, and without phonons nothing is absorbed between the two.", "The transition across r²SCAN's least direct gap, at the zone-boundary point k = (0.5, 0.5, 0), is forbidden or nearly so: its Kane energy 2|p|²/m is under 0.01 eV. No transition at that point up to 3.0 eV higher has a mean Kane energy of 1 eV.", "Direct absorption that is under 1 per μm, but can still matter in a thick piece, begins at the least direct gap of 1.95 eV.", "Some polarisation reaches 1 per μm at 2.17 eV, and at 2.64 eV all of them do, a spread of 0.47 eV. By axis, it is first reached at 2.17 eV across c and 2.64 eV along c.", "Up to 9 eV, the mean ε₂, smoothed by 0.1 eV, has peaks of 5.4 at 3.1 eV and 6.4 at 5.2 eV.", "Light of 589 nm lies above the direct gap, so the index there is the real part of a complex one, which we haven't tested and which can change fast with the wavelength. The mean index rises by 0.3181 from 656 to 486 nm, for an Abbe number of 5.7, which doesn't count, since the crystal absorbs at or near those wavelengths.", "Sunlight (AM1.5G) offers 26.1 mA/cm² above the band gap of 1.58 eV, of which a film 500 nm thick on a mirror, with no reflection at its front, absorbs 11.1 by direct transitions. With only the radiative loss of a perfect absorber with that gap, a film's efficiency would be 12.9%. With so indirect a gap a real film also absorbs with a phonon's help, as silicon does, and could be far more efficient. That is as uncertain as the absorption near the edge.", "The shift exceeds the gap that it corrects, so the strength of the absorption near the edge is uncertain. With an empty 5f shell, the real absorption can begin far under HSE06's gap. UO₃'s begins about 1 eV under it (Wei et al., Chem. Sci. 16, 6744, 2025), and uranyl salts absorb from 2.5 eV (Skrodzki et al., Sci. Rep. 8, 11629, 2018), though our HSE06 gives UO₂F₂ a gap of 5.0 eV. If p, d or f levels of Np form a band edge, spin–orbit coupling mixes them, which can brighten a weak or forbidden transition, though not one that parity forbids, and can shrink the spread between polarisations. r²SCAN misplaces the f levels of Np, so the transitions from or to them are unreliable.", "Spin–orbit coupling, which is left out, narrows the least direct gap by 0.20 eV, and may move the onsets by as much. The absorption at 589 nm could then be much stronger.", "The remaining notes are on the crystal's structure and ground state.", "At its size, the gap in r²SCAN is typically 20 to 40% too narrow, by our tests, and can be under half the real one."]}, "run_times": {"this_property": ["HSE06 single point with band energies (10 atoms, 5×5×5 k-mesh, bands at 5 k-points): 3.9 min on 16 vCPUs (AMD EPYC).", "r²SCAN single point with independent-particle optics, 2 runs (10 atoms, 160 k-points): 30 s (1 k-point for the optics, 47 empty bands) and 8.2 min (72 empty bands, k·p interpolation between the k-points) on 4 vCPUs (Intel Xeon).", "Together these used 97 vCPU-minutes."]}}